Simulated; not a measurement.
{"formula": "BaPtCu2", "space_group": "R3m", "property": "orbital make-up of the electronic states", "method": {"name": "r²SCAN, with Löwdin's projections of the states", "program": "our DFT code", "known_error": "In our tests on 61 crystals, our DFT code and VASP agreed within 0.05 eV on a centre and 1 point on a share nine times in ten, but another choice of orbitals often changes a share by 10 to 60% of itself, and typically moves a centre by 0.1 eV, or by 0.3 for an early metal's d and 0.7 for a metal's p."}, "notes": ["Our DFT code projects the states on free atoms' orbitals, made orthogonal by Löwdin's method, and our own script averages over energy, so counts and shares are approximate.", "A shell's centre is the mean energy of the middle 80% of its filled states, over all its element's atoms, and its marks are the means around their 10% and 90% points. Its count includes its share of the bonds, so a formally empty shell has one too.", "Energies are from the Fermi level, and states are counted down to −12 eV, or −17 for Ba 5p. A shell may have gaps between its marks, so its centre is a mean and needn't be a level. Weight in a distant band can pull a mark far out, and the centre too.", "Densities of states are of both spins, and are converged to about 5%, except beside narrow peaks and in dips. Those at the Fermi level are averaged over about 0.1 eV, so beside a steep edge they take in its tail.", "The rest of the states lies in shells that aren't named, such as most elements' outer s, or in no orbital, as between the atoms. Most metals' empty p shells aren't projected on, so their neighbours' counts and shares take in part of that weight.", "The empty d shell of Ba is projected on for the shares, and not for the counts.", "The d shell of Ba is wide enough to take in part of the neighbours' states, so its weight at the Fermi level can be too high.", "These states are calculated without spin–orbit coupling, which would split Ba 5p and Pt 5d."], "values": {"filled_shells": {"Ba 5p": {"electrons_per_atom": 6.0, "centre_eV": -13.94, "lower_mark_eV": -14.1, "upper_mark_eV": -13.7}, "Pt 5d": {"electrons_per_atom": 9.4, "centre_eV": -3.12, "lower_mark_eV": -4.8, "upper_mark_eV": -1.3}, "Cu 3d": {"electrons_per_atom": 9.8, "centre_eV": -2.77, "lower_mark_eV": -4.2, "upper_mark_eV": -1.7}}, "states_at_the_fermi_level_per_eV_per_atom": 0.46, "mean_states_per_eV_per_atom_in_ranges_from_the_fermi_level": {"−1.5 to 0 eV": 0.54, "−0.3 to 0 eV": 0.46, "0 to 0.3 eV": 0.42, "0 to 1.5 eV": 0.51}, "shares_at_the_fermi_level_percent": {"Ba 5d": 28, "Cu 3d": 16, "Pt 5d": 16, "the rest": 39}, "states_at_the_fermi_level_per_eV_per_atom_of_its_element": {"Ba 5d": 0.52, "Pt 5d": 0.3, "Cu 3d": 0.15}}, "structure": {"cell": {"a": 4.351, "c": 16.334}, "sites": [["Ba", "3a", 0, 0, 0], ["Pt", "3a", 0, 0, 0.1898], ["Cu", "3a", 0, 0, 0.5051], ["Cu", "3a", 0, 0, 0.818]], "relaxed_in": "r²SCAN", "starting_structure": "a calculated one from the Alexandria database"}, "ground_state": {"method": "r²SCAN", "program": "our DFT code", "energy_above_hull_meV_per_atom": 80, "magnetic_order": "none"}, "notes_on_the_results": {"notes": ["Within 1.5 eV of the Fermi level the density of states, per eV and atom and averaged over about 0.1 eV, is highest (0.82) at the lower end of that range. Within 1.5 eV of the Fermi level it is lowest (0.38) at −0.50 eV."]}, "run_times": {"this_property": ["Our DFT code, r²SCAN single point with density of states, 2 runs (4 atoms, 10×10×10 k-mesh, 18×18×18 k-mesh for the density of states): 19 to 23 s each on 16 vCPUs (AMD EPYC).", "Of these, the runs added for the analysis of the shells (methods run: r²SCAN) used 5.1 vCPU-minutes.", "Of these, the runs added for the analysis of the Fermi level (methods run: r²SCAN) used 6.1 vCPU-minutes.", "A calculation may also rest on runs that weren't added for it."]}}